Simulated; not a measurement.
{"formula": "ScAuAl2", "space_group": "P4/mmm", "property": "Mössbauer parameters", "of": {"nucleus": "197Au"}, "method": {"name": "r²SCAN", "program": "dft", "known_error": "Those of linear gold(I) were 11 to 38% too small, and those of square-planar gold(III) up to 1.9 mm/s off, most of all where the measured one is near zero."}, "notes": ["Spin–orbit coupling is left out, which can move the gradients at and beside Au. In our tests it moved some heavy elements' by next to nothing, and Bi's in Bi₂Se₃ by over half.", "The line was fitted to shifts from −1.47 to +2.45 mm/s, so one outside that range may be further off."], "values": {"sites": {"Au": {"isomer_shift_mm_per_s": null, "quadrupole_splitting_mm_per_s": 0.5, "Vzz_1e21_V_per_m2": 4.75, "asymmetry": 0, "Vzz_axis": "along c"}}}, "structure": {"cell": {"a": 4.108, "c": 4.079}, "sites": [["Sc", "1a", 0, 0, 0], ["Au", "1c", 0.5, 0.5, 0], ["Al", "2e", 0, 0.5, 0.5]], "relaxed_in": "r²SCAN", "starting_structure": "a calculated one from the Alexandria database"}, "ground_state": {"method": "r²SCAN", "program": "dft", "energy_above_hull_meV_per_atom": 81, "magnetic_order": "none"}, "notes_on_the_results": {"notes": ["The parameters are for atoms at rest. Velocities are for the γ ray of 77.3 keV. The splitting has the sign of eQVzz, for the ground level's tabulated quadrupole moment Q of +547 mb (Stone, IAEA, INDC(NDS)-0833, 2021).", "At Au the isomer shift comes out as +4.45 mm/s.", "By Löwdin's projections in the DFT code, Au's d orbitals hold 9.53 electrons, and dxy + dx²−y² − (dxz + dyz)/2 − dz² is −0.03, with z along the axis of Vzz. These counts move charge from anions to cations, so they compare only between sites with like neighbours, and to about 0.03 electron. A positive imbalance makes Vzz more positive, but uneven p orbitals, which aren't counted, often outweigh it.", "The isomer shift is against a source in Pt, from the density at the nucleus by a straight line that is fitted to the measured shifts of 12 sites. It misses those by nearly a fifth of their range, so the shift isn't given as a value.", "The remaining notes are on the crystal's structure and ground state.", "Another structure of this formula, one from Alexandria in space group Cmcm, lies 76 meV per atom below the crystal."]}, "run_times": {"this_property": ["r²SCAN single point with electric field gradients (4 atoms, 14,400 k-points): 85 s on 4 vCPUs (Intel Xeon).", "r²SCAN single point with electric field gradients on a coarser k-mesh as a check (4 atoms, 5,488 k-points): 27 s on 4 vCPUs (Intel Xeon).", "r²SCAN single point (4 atoms, 3,042 k-points): 21 s on 4 vCPUs (Intel Xeon).", "Together these used 8.9 vCPU-minutes."]}}